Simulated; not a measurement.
{"formula": "Ti2RuIr", "space_group": "P4/mmm", "property": "Mössbauer parameters", "of": {"nucleus": "193Ir"}, "method": {"name": "r²SCAN", "program": "dft", "known_error": "These runs use's own PAW data, which differ from the ground state's."}, "notes": ["Spin–orbit coupling is left out, which can move the gradients at and beside Ir. In our tests it moved some heavy elements' by next to nothing, and Bi's in Bi₂Se₃ by over half."], "caution": "The crystal's structure or ground state is in some doubt; see the notes after the results.", "values": {"sites": {"Ir": {"isomer_shift_mm_per_s": 1.41, "quadrupole_splitting_mm_per_s": -1.67, "Vzz_1e21_V_per_m2": -10.8, "asymmetry": 0, "Vzz_axis": "along c"}}}, "structure": {"cell": {"a": 3.107, "c": 6.065}, "sites": [["Ti", "2g", 0, 0, 0.2471], ["Ru", "1c", 0.5, 0.5, 0], ["Ir", "1d", 0.5, 0.5, 0.5]], "relaxed_in": "r²SCAN", "starting_structure": "a calculated one from the Alexandria database"}, "ground_state": {"method": "r²SCAN", "program": "dft", "energy_above_hull_meV_per_atom": 42, "magnetic_order": "none"}, "notes_on_the_results": {"notes": ["The parameters are for atoms at rest. Velocities are for the γ ray of 73 keV. The splitting has the sign of eQVzz, for the ground level's tabulated quadrupole moment Q of +751 mb (Stone, IAEA, INDC(NDS)-0833, 2021).", "By Löwdin's projections in the DFT code, Ir's d orbitals hold 8.02 electrons, and dxy + dx²−y² − (dxz + dyz)/2 − dz² is +0.05, with z along the axis of Vzz. These counts move charge from anions to cations, so they compare only between sites with like neighbours, and to about 0.03 electron. A positive imbalance makes Vzz more positive, but uneven p orbitals, which aren't counted, often outweigh it.", "The isomer shift is against Ir metal, from the density at the nucleus by a straight line that is fitted to the measured shifts of 7 sites. So few sites make the known error itself unsure, and five of them are complex ions, which we calculated in salts of our own choice.", "The remaining notes are on the crystal's structure and ground state.", "Another structure of this formula, one from the Materials Project in space group Fm-3m, lies 7 meV per atom below the crystal."]}, "run_times": {"this_property": ["r²SCAN single point with electric field gradients (4 atoms, 16,848 k-points): 1.8 min on 4 vCPUs (Intel Xeon).", "r²SCAN single point with electric field gradients on a coarser k-mesh as a check (4 atoms, 6,498 k-points): 26 s on 4 vCPUs (Intel Xeon).", "r²SCAN single point (4 atoms, 3,584 k-points): 36 s on 4 vCPUs (Intel Xeon).", "Together these used 11 vCPU-minutes."]}}